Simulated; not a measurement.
{"formula": "NbS", "space_group": "P6_3/mmc", "property": "Bader charges", "method": {"name": "r²SCAN, with Bader's analysis of the density", "program": "our DFT code", "known_error": "In our tests on over 100 crystals, our DFT code's and VASP's mean charges of an element differed by 0.01 e in the median, and by about 0.3 e at most, in perchlorates, where our DFT code's match a calculation with all the electrons."}, "notes": ["A Bader charge is not an oxidation state: in a salt it's usually smaller, and in an alloy it also counts how the atoms share the space.", "Our own script averages the atoms' charges, and gives any maximum of the density on a bond between two like atoms of a non-metal or metalloid to those atoms.", "Electrons between the atoms, as in an electride, count as an atom's unless the density has a maximum there."], "values": {"mean_charges_e": {"Nb": 1.34, "S": -1.34}, "mean_basin_volumes_Å3": {"Nb": 13.5, "S": 17.7}}, "structure": {"cell": {"a": 3.299, "c": 6.624}, "sites": [["Nb", "2a", 0, 0, 0], ["S", "2c", "1/3", "2/3", 0.25]], "relaxed_in": "r²SCAN", "starting_structure": "a measured one from the Crystallography Open Database"}, "ground_state": {"method": "r²SCAN", "program": "our DFT code", "energy_above_hull_meV_per_atom": 77, "magnetic_order": "none"}, "run_times": {"this_property": ["Our DFT code, r²SCAN single point with Bader charges (4 atoms, 4,000 k-points): 8 s on 4 vCPUs (AMD EPYC)."]}}